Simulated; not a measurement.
{"formula": "La6As4P", "space_group": "Cmcm", "property": "Bader charges", "method": {"name": "r²SCAN+rVV10, with Bader's analysis of the density", "program": "our DFT code", "known_error": "In our tests on over 100 crystals, our DFT code's and VASP's mean charges of an element differed by 0.01 e in the median, and by about 0.3 e at most, in perchlorates, where our DFT code's match a calculation with all the electrons."}, "notes": ["Sites are numbered by element in the order of the structure's list, and are given only where an element's atoms differ by 0.05 e or more.", "A Bader charge is not an oxidation state: in a salt it's usually smaller, and in an alloy it also counts how the atoms share the space.", "Our own script averages the atoms' charges, and gives any maximum of the density on a bond between two like atoms of a non-metal or metalloid to those atoms.", "Electrons between the atoms, as in an electride, count as an atom's unless the density has a maximum there.", "The remaining notes are on the crystal's structure and ground state.", "r²SCAN+rVV10 can give a metal moments that are too large, or that the real one lacks, and can choose the wrong order."], "caution": "The crystal's structure or ground state is in some doubt; see the notes after the results.", "structure": {"cell": {"a": 4.29, "b": 14.226, "c": 21.629}, "sites": [["La", "4a", 0, 0, 0], ["La", "4c", 0, 0.1866, 0.25], ["La", "8f", 0, 0.2766, 0.583], ["La", "8f", 0, 0.4501, 0.1677], ["As", "8f", 0, 0.0876, 0.1293], ["As", "8f", 0, 0.3622, 0.0443], ["P", "4c", 0, 0.8344, 0.25]], "relaxed_in": "r²SCAN+rVV10", "starting_structure": "a calculated one from the Alexandria database"}, "values": {"mean_charges_e": {"La": 1.49, "As": -1.76, "P": -1.88}, "charges_of_unlike_sites_e": {"La1": 1.59, "La2": 1.43, "La3": 1.56, "La4": 1.4}, "mean_basin_volumes_Å3": {"La": 25.4, "As": 34.9, "P": 37.9}}, "ground_state": {"method": "r²SCAN+rVV10", "program": "our DFT code", "energy_above_hull_meV_per_atom": 44, "magnetic_order": "ferromagnetic", "kind_of_order_is_decided_in_this_method": false}, "notes_on_the_results": {"notes": ["The remaining notes are on the crystal's structure and ground state.", "The magnetic order is undecided, since a rougher run with opposed spins, which are slight within the atomic spheres, ended near or below parallel spins and wasn't followed up."]}, "run_times": {"this_property": ["Our DFT code, r²SCAN+rVV10 single point with Bader charges (22 atoms, 160 k-points, spin-polarised): 2.2 min on 16 vCPUs (AMD EPYC)."]}}